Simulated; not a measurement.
{"formula": "Ba2AcPaAs4", "space_group": "P2/m", "property": "Bader charges", "method": {"name": "r²SCAN+rVV10, with Bader's analysis of the density", "program": "our DFT code", "known_error": "In our tests on over 100 crystals, our DFT code's and VASP's mean charges of an element differed by 0.01 e in the median, and by about 0.3 e at most, in perchlorates, where our DFT code's match a calculation with all the electrons."}, "notes": ["Sites are numbered by element in the order of the structure's list, and are given only where an element's atoms differ by 0.05 e or more.", "A Bader charge is not an oxidation state: in a salt it's usually smaller, and in an alloy it also counts how the atoms share the space.", "Our own script averages the atoms' charges, and gives any maximum of the density on a bond between two like atoms of a non-metal or metalloid to those atoms.", "The values leave out spin–orbit coupling.", "The remaining notes are on the crystal's structure and ground state.", "Few compounds of Pa have been made, so a missing competing phase is likelier than usual.", "The ground state's two gaps alone don't show whether spin–orbit coupling has inverted the bands."], "caution": "The crystal's structure or ground state is in some doubt; see the notes after the results.", "values": {"mean_charges_e": {"Ba": 1.32, "Ac": 1.81, "Pa": 1.93, "As": -1.6}, "charges_of_unlike_sites_e": {"As1": -1.63, "As2": -1.57}, "mean_basin_volumes_Å3": {"Ba": 29.0, "Ac": 26.4, "Pa": 22.6, "As": 37.6}}, "structure": {"cell": {"a": 7.715, "b": 4.45, "c": 7.921, "beta": 108.87}, "sites": [["Ba", "1a", 0, 0, 0], ["Ba", "1e", 0.5, 0.5, 0], ["Ac", "1f", 0, 0.5, 0.5], ["Pa", "1g", 0.5, 0, 0.5], ["As", "2m", 0.2668, 0, 0.716], ["As", "2n", 0.2853, 0.5, 0.2923]], "relaxed_in": "r²SCAN+rVV10", "starting_structure": "a calculated one from the Alexandria database"}, "ground_state": {"method": "r²SCAN+rVV10", "program": "our DFT code", "energy_above_hull_meV_per_atom": 18, "magnetic_order": "none"}, "notes_on_the_results": {"notes": ["The remaining notes are on the crystal's structure and ground state.", "In r²SCAN+rVV10, a gap as narrow as this crystal's is often half the real one, or less."]}, "run_times": {"this_property": ["Our DFT code, r²SCAN+rVV10 single point with Bader charges (8 atoms, 144 k-points): 48 s on 4 vCPUs (Intel Xeon)."]}}